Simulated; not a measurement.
{"formula": "LaCuZnP2", "space_group": "P3m1", "property": "phonon spectrum", "method": {"name": "harmonic phonons by finite displacements in r²SCAN", "program": "The DFT code for the forces and phonopy 4.13 for the interpolation, with our own scripts for the force constants and sums", "known_error": "In our tests of r²SCAN on insulators without moments, the highest optical frequency at Γ, without any longitudinal shift, was typically 1.3% from the measured one (91 crystals) and the entropy at 298 K 1.2% (62), with nine in ten within about 6 and 4%, but one soft polar mode was 30% too low."}, "notes": ["The force constants are from frozen waves at 4 distinct wavevectors, on a superlattice that is at least 8 Å across.", "The LO–TO splitting is from Born charges and ε∞ found by perturbation theory with r²SCAN.", "The optical frequencies at Γ are without the shift of the longitudinal modes.", "On a superlattice under 10 Å across the displacements may be off by 5% or more, since it has few of the long waves on which they rest.", "The sums over the modes are given whether or not the crystal survives to each temperature, and leave out anharmonicity and thermal expansion.", "An instability between the calculated wavevectors could be missed, as could a weak one to a uniform strain.", "The Debye temperature is that of a Debye spectrum with the same mean frequency, and can lie far from the usual one, which rests on the sound waves.", "The dispersion's lines are in the reciprocal axes of the conventional cell, and run from Γ up to the wave that doubles the primitive cell. A point with * is interpolated, which is least sure for the lowest branches, and can make a real mode imaginary. At ζ = 0 the longitudinal modes have their shift for that direction. On a superlattice under 10 Å across, a low mode with * can be off by half or more, as one was in our test of HfVGe."], "caution": "The crystal's structure or ground state is in some doubt; see the notes after the results.", "structure": {"cell": {"a": 4.055, "c": 6.789}, "sites": [["La", "1a", 0, 0, 0], ["Cu", "1b", "1/3", "2/3", 0.349], ["Zn", "1c", "2/3", "1/3", 0.6084], ["P", "1b", "1/3", "2/3", 0.7153], ["P", "1c", "2/3", "1/3", 0.2556]], "relaxed_in": "r²SCAN", "starting_structure": "a calculated one from the Alexandria database"}, "values": {"has_imaginary_modes": false, "highest_frequency_cm-1": 344, "optical_frequencies_at_gamma_cm-1": [74, 74, 106, 106, 120, 177, 220, 239, 239, 266, 266, 330], "highest_longitudinal_frequency_at_gamma_cm-1": 339, "frequencies_at_zone_boundary_cm-1": {"A": [25, 25, 77, 77, 101, 106, 106, 136, 139, 247, 247, 261, 261, 272, 344], "L": [84, 90, 96, 103, 105, 118, 123, 140, 173, 239, 258, 281, 295, 303, 322], "M": [92, 94, 100, 103, 107, 119, 120, 142, 167, 251, 265, 274, 293, 311, 318]}, "dispersion_cm-1": {"(ζ, 0, 0)": {"ζ = 0": [0, 0, 0, 74, 74, 106, 110, 120, 177, 220, 239, 261, 266, 295, 330], "ζ = 1/8*": [30, 39, 64, 79, 88, 106, 113, 120, 172, 223, 243, 267, 267, 297, 328], "ζ = 1/4*": [58, 70, 88, 101, 107, 111, 120, 126, 160, 232, 252, 270, 281, 301, 322], "ζ = 3/8*": [81, 88, 96, 107, 107, 116, 122, 144, 159, 245, 261, 273, 291, 307, 319], "ζ = 1/2": [92, 94, 100, 103, 107, 119, 120, 142, 167, 251, 265, 274, 293, 311, 318]}, "(ζ, ζ, 0)": {"ζ = 0": [0, 0, 0, 74, 74, 106, 110, 120, 177, 220, 239, 261, 266, 295, 330], "ζ = 1/6*": [65, 81, 96, 105, 108, 112, 120, 134, 156, 236, 257, 272, 285, 300, 321], "ζ = 1/4*": [86, 100, 106, 112, 113, 115, 120, 147, 154, 249, 273, 281, 293, 302, 316], "ζ = 1/3*": [95, 102, 109, 110, 112, 118, 126, 149, 153, 253, 286, 288, 288, 300, 312], "ζ = 1/2": [92, 94, 100, 103, 107, 119, 120, 142, 167, 251, 265, 274, 293, 311, 318]}, "(0, 0, ζ)": {"ζ = 0": [0, 0, 0, 74, 74, 106, 106, 120, 179, 239, 239, 266, 266, 276, 339], "ζ = 1/8*": [10, 10, 34, 75, 75, 106, 106, 120, 176, 240, 240, 266, 266, 276, 339], "ζ = 1/4*": [18, 18, 66, 76, 76, 106, 106, 121, 168, 243, 243, 264, 264, 274, 341], "ζ = 3/8*": [23, 23, 77, 77, 91, 106, 106, 125, 154, 245, 245, 262, 262, 273, 343], "ζ = 1/2": [25, 25, 77, 77, 101, 106, 106, 136, 139, 247, 247, 261, 261, 272, 344]}}, "density_of_states": {"bin_width_cm-1": 20, "percent_of_modes": [0, 1, 1, 4, 14, 23, 7, 7, 3, 0, 0, 3, 7, 10, 11, 6, 4, 0]}, "mean_frequency_cm-1": 178, "mean_frequency_by_element_cm-1": {"La": 118, "Cu": 109, "Zn": 134, "P": 265}, "debye_temperature_of_the_mean_frequency_K": 342, "widest_gap_cm-1": 41, "branch_groups": [{"branches": 9, "range_cm-1": [0, 179], "kinetic_energy_percent": {"Cu": 32, "La": 32, "Zn": 30}}, {"branches": 6, "range_cm-1": [220, 344], "kinetic_energy_percent": {"P": 91}}], "zero_point_energy_meV_per_atom": 33.2, "vibrational_free_energy_meV_per_atom": {"50 K": 33, "100 K": 29, "200 K": 10, "298 K": -19, "600 K": -150, "1000 K": -384}, "vibrational_entropy_J_per_K_mol_atoms": {"50 K": 3.3, "100 K": 11.0, "200 K": 23.9, "298 K": 32.8, "600 K": 49.6, "1000 K": 62.2}, "isochoric_heat_capacity_J_per_K_mol_atoms": {"50 K": 7.3, "100 K": 15.1, "200 K": 21.3, "298 K": 23.2, "600 K": 24.5, "1000 K": 24.8}, "isochoric_specific_heat_at_298_K_J_per_g_K": 0.351, "mean_on_site_force_constant_N_per_m": {"La": 131, "Cu": 49, "Zn": 82, "P": 134}, "rms_displacement_along_one_axis_at_298_K_Å": {"La": 0.076, "Cu": 0.11, "Zn": 0.098, "P": 0.081}, "rms_displacement_along_one_axis_at_0_K_Å": {"La": 0.034, "Cu": 0.051, "Zn": 0.047, "P": 0.048}, "rms_displacement_by_axis_at_298_K_Å": {"La": {"c": 0.08, "perpendicular to c": 0.074}, "Cu": {"c": 0.109, "perpendicular to c": 0.11}, "Zn": {"c": 0.089, "perpendicular to c": 0.102}, "P": {"c": 0.078, "perpendicular to c": 0.082}}}, "ground_state": {"method": "r²SCAN", "program": "dft", "energy_above_hull_meV_per_atom": 0, "magnetic_order": "none"}, "notes_on_the_results": {"notes": ["The zone's boundary is listed only where a wave doubles the cell. The softest mode there has 37% of its kinetic energy on La, 23% on Cu, 21% on Zn and 20% on P, and moves the atoms mostly perpendicular to c.", "The remaining notes are on the crystal's structure and ground state.", "In r²SCAN, a gap as narrow as this crystal's is often half the real one, or less."]}, "run_times": {"this_property": ["r²SCAN single point, 11 runs (5 atoms, 600 k-points): 15 to 39 s each on 4 vCPUs (AMD EPYC), summing to 6.0 min.", "r²SCAN single point, 25 runs (10 atoms, 300 k-points): 16 to 24 s each on 16 vCPUs (AMD EPYC), summing to 8.1 min.", "r²SCAN DFPT permittivity and Born charges with their ground state (5 atoms, 288 k-points, further k-points of its own for the field's response): 22 s on 16 vCPUs (AMD EPYC).", "phonopy, phonon spectrum and thermal properties from given force constants (5 atoms): 1 s on 4 vCPUs (Intel Xeon).", "phonopy, phonon density of states from given force constants (5 atoms): 1 s on 4 vCPUs (Intel Xeon).", "phonopy, phonon dispersion from given force constants (5 atoms): 1 s on 4 vCPUs (Intel Xeon).", "Together these used 2.7 vCPU-hours."]}}